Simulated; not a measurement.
{"formula": "Ca3Cu6Si2", "space_group": "Im-3m", "property": "magnetic moments under pressure", "method": {"name": "r²SCAN, from cells of slightly less and more volume with the shape and atoms relaxed, at 0 K", "program": "dft", "known_error": "In our tests of r²SCAN on three strongly magnetic metals, the net moment's fall with pressure was within 12% of the measured one in two of them, but three times too small in YFe₂, and in 29 crystals whose d ln m/d ln V was 1 or more, another meta-GGA found no magnetic order in half, and typically differed by a factor of two in the rest."}, "caution": "The crystal's structure or ground state is in some doubt; see the notes after the results.", "structure": {"cell": {"a": 8.999}, "sites": [["Ca", "12e", 0.2814, 0, 0], ["Cu", "24h", 0, 0.3287, 0.3287], ["Si", "8c", 0.25, 0.25, 0.25]], "relaxed_in": "r²SCAN", "starting_structure": "a calculated one from the Alexandria database"}, "values": {"log_moment_slope_with_log_volume": null, "hydrostatic_bulk_modulus_GPa": 80.8}, "ground_state": {"method": "r²SCAN", "program": "dft", "energy_above_hull_meV_per_atom": 23, "magnetic_order": "ferromagnetic", "kind_of_order_is_decided_in_this_method": false}, "notes_on_the_results": {"notes": ["With 2% less and more volume (steps of 0.02 in ln V), and the shape and atoms relaxed, in the same magnetic order, the pressure changes by +1.68 and −1.55 GPa, which is a bulk modulus of 80.8 GPa.", "The moments are too weak for a slope, at 0.043 μB per atom. From the squeezed cell to the stretched one, the integral of the spin density's size is 0.043, 0.043 and 0.042 μB per atom.", "The remaining notes are on the crystal's structure and ground state.", "The magnetic order is undecided, since a rougher run with opposed spins, which are slight within the atomic spheres, ended near or below parallel spins and wasn't followed up. DFT often gives a metal weak moments that the real one lacks, so this one's may not be real."]}, "run_times": {"this_property": ["r²SCAN relaxation in a fixed cell, 3 runs (22 atoms, 7×7×7 k-mesh, spin-polarised): from 32 s (2 steps) to 62 s (3 steps) on 16 vCPUs (Intel Xeon), summing to 2.5 min."]}}